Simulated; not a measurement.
{"formula": "La2Zr2O7", "space_group": "C2/m", "property": "point defect", "of": {"defect": "Cl on O's site", "site": ["O", "2c", 0, 0, 0.5]}, "method": {"name": "r²SCAN supercell at one k-point, searched from several starting structures in PBEsol, corrected for its size, and set against HSE06's band edges", "program": "VASP 6.6.1, with our DFT code for the band edges and the permittivity, and pydefect 0.10.1 for the correction"}, "notes": ["The remaining notes are on the crystal's structure and ground state.", "The gap in r²SCAN is typically 20 to 30% too narrow, by our tests."], "caution": "Some of these results are doubtful; see the notes after them.", "structure": {"cell": {"a": 7.189, "b": 10.04, "c": 5.651, "beta": 100.51}, "sites": [["La", "4g", 0, 0.3072, 0], ["Zr", "4i", 0.2531, 0, 0.4023], ["O", "2c", 0, 0, 0.5], ["O", "4i", 0.4412, 0, 0.7195], ["O", "8j", 0.2327, 0.1642, 0.2057]], "relaxed_in": "r²SCAN", "starting_structure": "a calculated one from the Alexandria database"}, "values": {"host_band_gap_eV": 5.64, "stable_charges": [1, 0, -1], "transition_levels": [{"charges": "+1/0", "above_valence_band_eV": 4.73, "below_conduction_band_eV": 0.91}, {"charges": "0/-1", "above_valence_band_eV": 5.01, "below_conduction_band_eV": 0.62}], "formation_energy_with_fermi_level_at_valence_band_top_eV": {"+1": -2.93, "0": 1.8, "-1": 6.82}, "formation_energy_with_fermi_level_in_mid_gap_eV": -0.11, "growth_for_these_energies": {"favours_the_defect": "most", "chemical_potentials_from_elements_at_0_K_eV": {"Cl": -3.87, "O": -5.42}, "in_equilibrium_with": ["the phases into which the crystal would decompose, in its place", "solid ZrO₂ from the Materials Project", "solid La₄Zr₃O₁₂ (structure by analogy)", "solid ZrO (structure by analogy)", "solid LaOCl from the Materials Project"]}, "unpaired_electrons": {"+1": 0, "0": 1, "-1": 0}, "capture_of_a_carrier": {"charge_before": 0, "captures": "hole", "zero_phonon_line_eV": 4.73, "relaxation_energy_eV": 1.17, "mean_phonon_energy_meV": 45, "huang_rhys_factor": 26.1, "classical_barrier_to_nonradiative_capture_eV": 2.69, "emission_peak_if_radiative_eV": 3.56, "emission_width_at_300_K_eV": 0.65}}, "ground_state": {"method": "r²SCAN", "program": "our DFT code", "energy_above_hull_meV_per_atom": 156, "magnetic_order": "none"}, "notes_on_the_results": {"notes": ["Charges from +1 to −1 were calculated, in a supercell of 55 atoms whose images lie 9.9 Å apart. There, at one mean-value k-point, away from Γ, VASP relaxed 16 defect structures with PBEsol, and then, with r²SCAN, the best at each charge that the defect held. A relaxation stops, often at its first step in the second functional, once it is predicted to gain under 4 meV more in the first or 8 meV in the second, and that gain is counted. One that runs out of steps may have up to 50 meV left. The size correction (after Kumagai and Oba) uses a static permittivity of 10.1 to 15.3 by axis. Of three sites it is on the one that is lowest at a charge of +1, by 0.17 and 0.66 eV in PBEsol. Its other charges were started only there, and on another site its levels may differ.", "Aligned by the mean electrostatic potential, HSE06's valence-band top lies 0.69 eV below r²SCAN's, and its conduction-band bottom 0.34 eV above r²SCAN's, whose gap is 4.61 eV with the supercell's settings. Unless it is said below, a deep level stays put while those edges move, so its depth changes by that edge's shift.", "At a charge of +1, it has 2 Zr at 2.53 to 2.57 Å and 3 O at 2.92 to 3.07 Å, where O had 2 Zr at 2.00 Å and 2 O at 3.05 Å, and lies 0.9 Å off the site. At a charge of 0, with one unpaired electron and 67% of the atoms' spin on two Zr, it has 2 Zr at 2.61 Å, 3 O at 2.79 to 3.01 Å and 2 La at 3.48 Å, where O had 2 Zr at 2.00 Å and 2 O at 3.05 Å, and lies 1.4 Å off the site. At a charge of −1, it has 2 Zr at 2.61 Å, 5 O at 2.76 to 3.12 Å and 3 La at 3.40 to 3.50 Å, where O had 2 Zr at 2.00 Å and 2 O at 3.05 Å, and lies 1.6 Å off the site.", "These energies put the crystal 99 meV per atom above its competing phases of other formulas, so it is taken as level with them, which narrows the chemical potentials' range or fixes them.", "At a charge of 0 the defect can capture a hole from the valence-band top, which frees 4.73 eV. The atoms then move, by 4.7 amu^½ Å in mass-weighted distance, and give 1.17 eV to phonons, so the emission peaks at 3.56 eV. Of that relaxation, 0.40 eV is the correction for the cell's size, mostly for the ions' polarisation beyond it. The motion and its forces are only those within the cell. By the forces that set off that motion, the phonons' mean energy is 45 meV, and so the Huang–Rhys factor is 26. That makes the band 0.54 eV wide at half its height in the cold, and 0.65 eV at 300 K. The two states' parabolas cross 2.7 eV up, which is the classical barrier to capture without light. Any error in HSE06's gap passes into these energies. Stiff modes rule the phonons' mean energy, so the Huang–Rhys factor is a lower bound. The hole is taken from its band's edge, though by this method it first traps itself in this crystal, by 0.74 eV, which would lower the zero-phonon line by as much. In our tests in GaN, this method's emission peaks were 0.15 to 0.9 eV too low.", "Much of the conduction-band bottom lies on La, whose 4f levels r²SCAN misplaces, so the defect's levels are less sure than usual.", "Cl₂ and O₂ are taken as no richer than at 1000 K and 1 bar, and all else is at 0 K. With the Fermi level less than 2.93 eV above the valence-band top its energy is below zero, so it would form until it had pushed the Fermi level back. No growth is in equilibrium with so unstable a crystal. Its own atoms' chemical potentials are on average 0.10 eV higher than those that are used, and one element's may be many times that, which would shift the formation energies, but not the levels.", "Only the nearest neighbours are listed, so longer bonds may be left out. HSE06 often makes so wide a gap too narrow, by a few tenths of an eV or, in the widest, by over 2 eV, so levels may lie further from one edge or both than is given, and one just inside the true gap may be missed. The edges' error also passes into the formation energies of charged states, and of those with a shallow or localised carrier.", "The remaining notes are on the crystal's structure and ground state.", "The crystal lies 156 meV per atom above another structure of this formula, a measured one (COD 2002248) in space group Fd-3m."], "on_the_method": {"known_error": "Twenty donors' levels were 0.15 eV from measured ones on average, but the seven deeper than 0.1 eV were 0.4 off and the worst 1.4; formation energies were 0.5 eV off for Schottky and Frenkel pairs, nearly all in halides, and a like calculation of neutral oxygen vacancies was 0.8 eV off."}}, "run_times": {"this_property": ["Our DFT code, r²SCAN single point (11 atoms, 48 k-points): 8 s on 4 vCPUs (AMD EPYC).", "Our DFT code, HSE06 single point with band energies (11 atoms, 30 k-points, bands at 3 k-points): 62 s on 16 vCPUs (AMD EPYC).", "Our DFT code, r²SCAN single point with band energies (11 atoms, 80 k-points, bands at 4 k-points): 9 s on 4 vCPUs (AMD EPYC).", "Our DFT code, r²SCAN DFPT Γ-point phonons, permittivity and Born charges with their ground state (11 atoms, 48 k-points, further k-points of its own for the field's response): 24 s on 16 vCPUs (AMD EPYC).", "pydefect, finite-size charge corrections, 16 runs: 2 to 3 s each on 4 vCPUs (AMD EPYC), summing to 39 s.", "Its runs, timed or not, include those on the perfect crystal, and any on an element, but not those behind its hull of competing phases."]}}